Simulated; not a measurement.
{"formula": "AlVO4", "space_group": "P2/c", "property": "band gap", "method": {"name": "HSE06, without phonons or spin–orbit coupling, but for the values that name the coupling", "program": "dft", "known_error": "In our tests on 25 oxides of early transition metals to which it gave 2 to 4 eV, HSE06 missed the measured gap, mostly an edge of absorption, by 0.4 eV on average, and was usually too wide."}, "notes": ["Coordinates of k are in the reciprocal axes of the conventional cell."], "caution": "The crystal's structure or ground state is in some doubt; see the notes after the results.", "structure": {"cell": {"a": 4.346, "b": 5.354, "c": 4.693, "beta": 90.03}, "sites": [["Al", "2e", 0, 0.1626, 0.25], ["V", "2f", 0.5, 0.6771, 0.25], ["O", "4g", 0.2325, 0.1203, 0.5881], ["O", "4g", 0.2721, 0.3807, 0.0736]], "relaxed_in": "r²SCAN", "starting_structure": "a guess, made by putting other elements into a known structure and scaling its cell"}, "values": {"band_gap_eV": 2.8, "gap_type": "indirect", "valence_top_at": "Γ", "conduction_bottom_at": "zone-boundary point k = (0, 0.5, 0)", "least_direct_gap_eV": 2.86, "least_direct_gap_at": "zone-boundary point k = (0, 0.5, 0)", "band_gap_with_spin_orbit_eV": 2.8}, "ground_state": {"method": "r²SCAN", "program": "dft", "energy_above_hull_meV_per_atom": 63, "band_gap_eV": 1.79, "magnetic_order": "none"}, "notes_on_the_results": {"notes": ["Spin–orbit coupling doesn't change the gap in r²SCAN on this structure, and so is taken not to change HSE06's.", "The remaining notes are on the crystal's structure and ground state.", "The crystal lies 63 meV per atom above another structure of this formula, one from the Materials Project in space group P-1."]}, "run_times": {"this_property": ["HSE06 single point with band energies (12 atoms, 90 k-points, bands at 8 k-points): 14 s on 16 vCPUs (AMD EPYC).", "r²SCAN+SOC single point with band energies (12 atoms, 90 k-points, with a search for the band edges over many further k-points): 7 s on 16 vCPUs (AMD EPYC).", "Together these used 5.6 vCPU-minutes.", "Of these, the runs added for a study of the band edges with spin–orbit coupling (methods run: r²SCAN+SOC) used 1.9 vCPU-minutes.", "A calculation may also rest on runs that weren't added for it."]}}